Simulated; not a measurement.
{"conductor": "Ir (fcc)", "space_group": "Fm-3m (225)", "shape": "a free-standing (110) film", "atoms_in_the_bare_cut's_repeat": "Ir5", "cover_on_the_upper_face": "O", "nominal_thickness_nm_at_r²SCAN's_lattice": 0.68, "series": ["The (110) films of Ir (fcc), with O on the upper face", "Covers on the 0.68 nm (110) film of Ir (fcc)"], "about": "The ballistic conductance counts the channels that are open along the current, with the atoms at rest. It's the most that this perfect periodic structure could pass, with ideal contacts, and isn't a resistivity: a real line conducts far less once it's longer than a mean free path, and roughness can scatter its surface's states most.", "method": "Plane-wave PAW DFT in VASP, in r²SCAN, PBEsol, RPBE and PBEsol+SOC, at 450 eV, with the datasets O and Ir, about 13 Å of vacuum and no dipole correction. The structure is r²SCAN's, and in PBEsol and RPBE it's scaled evenly to that method's own bulk volume, without being relaxed again. PBEsol+SOC adds spin–orbit coupling to PBEsol's converged potential, without further self-consistency. The self-consistent run, which gives the work function, has a Gaussian smearing of 0.06 eV, and k-points that span 60 Å or more. In its fixed potential we took the bands and their slopes at 1628 k-points in r²SCAN, on a mesh that is 3 times as fine near the Fermi level. Our own script then continued each level linearly across its cell of that mesh, found the chemical potential at 300 K, and averaged the number of open channels over the electrons' energies. The bulk's values are calculated likewise, along the same direction. The nominal thickness is that of a layer that holds the conductor's atoms at the bulk's mean volume for an atom. The adsorption energy is over the bare film and half of a molecule of O2, at 0 K and with no zero-point energy, so a negative one binds. 1 fΩ m² is 10⁻¹⁵ Ω m², and one quantum is 77.5 µS.", "structure_found_by": "It's a flat cut through the crystal. It keeps r²SCAN's bulk lattice along its plane, in the shortest repeat. PBEsol relaxed all its atoms, both as cut and from a shaken start with no symmetry. The shaken one ended no lower, to within 4 meV, so r²SCAN then relaxed the other. Longer repeats and other packings weren't searched, so it needn't be the lowest form, and a real film might reconstruct or break up. One O atom in each repeat was then set on the upper face at 6 places in turn, and the whole film was shaken and relaxed in PBEsol. Those ended up to 1.08 eV apart, and r²SCAN relaxed the lowest, in any symmetry that it nearly had and that cost it no energy. Other coverages, other orders and starts beneath the face weren't tried. The cover has one atom in each repeat of the bare film, or 9.5 per nm². It's perfectly ordered, so it changes the bands but scatters nothing. Its atoms lie 2.7 Å apart, in rows that are 3.9 Å apart and run at 0° to [1-10] and 90° to [001]. r²SCAN's relaxation has 0.1 eV of smearing, and k-points that span 40 Å or more. With those it also tried a start with parallel moments and one with mixed signs. No moment of 0.1 μB stayed that lowers the cell by 3 meV, so the final runs start with no spin. The bare film, with which it's compared, is magnetic.", "tests": "Our sums gave free electrons' exact conductance within 1% in one, two and three dimensions, but they can miscount at a node or a small gap, usually upwards, unless the mesh there is very fine. Several metals' bulk conductances are within about 1% of those that a second code, our DFT code, gave by another method, and CoSi's and CuAl2's within 3%. A finer mesh moved most tested bulks' by at most about 1%. In seven films, of Cu, Ru, Mo, NiAl, MoP, CoSi and NbAs, a cutoff of 600 eV, 5 Å more vacuum, denser k-points or a finer mesh for the bands moved r²SCAN's conductance by at most 1.1%, its excess energy by 0.4% and its work function by 0.03 eV (0.7%). ", "lab_check": "The conductance hasn't been checked against measurements. The work functions missed our check, on 24 clean faces of ten elements, in films of 1.5 nm or more, against Derry, Kern and Worth's recommended values (as arXiv:1902.07811 quotes them). On average r²SCAN's were 0.28 eV (5.9%) off, PBEsol's 0.20 eV (4.2%) and RPBE's 0.41 eV (8.7%), mostly too low, where our mark was 5%. Their changes between faces were 38 to 43% off, against a mark of 35%, though about 89% had the right sign.", "doubts": ["Some of these results are doubtful; see the notes after them."], "results": {"r²SCAN": {"ballistic_conductance_along": {"[1-10]": {"in_quanta_of_2e2_over_h_per_nm_of_width": 10.4, "per_area_of_the_cross_section_per_fOhm_m2": 1.18, "the_bulk's_per_fOhm_m2": 2.01, "over_the_bulk's": 0.59, "over_the_bare_film's": 0.804, "quanta_with_the_chemical_potential_shifted_by_eV": {"-0.2": 10.2, "-0.1": 9.68, "+0.1": 11.9, "+0.2": 13.8}, "conductivity_over_the_bulk's_if_all_states_had_one_lifetime": 0.372}, "[001]": {"in_quanta_of_2e2_over_h_per_nm_of_width": 5.91, "per_area_of_the_cross_section_per_fOhm_m2": 0.673, "the_bulk's_per_fOhm_m2": 2.02, "over_the_bulk's": 0.333, "over_the_bare_film's": 0.515, "quanta_with_the_chemical_potential_shifted_by_eV": {"-0.2": 8.75, "-0.1": 6.91, "+0.1": 7.46, "+0.2": 10.7}, "conductivity_over_the_bulk's_if_all_states_had_one_lifetime": 0.147}}, "density_of_states_at_the_chemical_potential_per_eV_and_atom_of_the_conductor": 0.983, "the_bulk's_density_of_states": 0.876, "mean_of_the_two_faces'_work_functions_eV": 6.12, "adsorption_energy_eV_per_atom": -1.89}, "PBEsol": {"lengths_scaled_by": 0.9951, "ballistic_conductance_along": {"[1-10]": {"in_quanta_of_2e2_over_h_per_nm_of_width": 10.5, "per_area_of_the_cross_section_per_fOhm_m2": 1.2, "the_bulk's_per_fOhm_m2": 2.04, "over_the_bulk's": 0.589, "over_the_bare_film's": 0.699, "quanta_with_the_chemical_potential_shifted_by_eV": {"-0.2": 10.3, "-0.1": 9.64, "+0.1": 12.0, "+0.2": 14.1}, "conductivity_over_the_bulk's_if_all_states_had_one_lifetime": 0.354}, "[001]": {"in_quanta_of_2e2_over_h_per_nm_of_width": 6.38, "per_area_of_the_cross_section_per_fOhm_m2": 0.73, "the_bulk's_per_fOhm_m2": 2.06, "over_the_bulk's": 0.354, "over_the_bare_film's": 0.502, "quanta_with_the_chemical_potential_shifted_by_eV": {"-0.2": 8.85, "-0.1": 7.12, "+0.1": 7.81, "+0.2": 10.9}, "conductivity_over_the_bulk's_if_all_states_had_one_lifetime": 0.15}}, "density_of_states_at_the_chemical_potential_per_eV_and_atom_of_the_conductor": 1.05, "the_bulk's_density_of_states": 0.895, "mean_of_the_two_faces'_work_functions_eV": 6.04, "adsorption_energy_eV_per_atom": -2.1}, "RPBE": {"lengths_scaled_by": 1.0091, "ballistic_conductance_along": {"[1-10]": {"in_quanta_of_2e2_over_h_per_nm_of_width": 10.4, "per_area_of_the_cross_section_per_fOhm_m2": 1.17, "the_bulk's_per_fOhm_m2": 1.99, "over_the_bulk's": 0.588, "over_the_bare_film's": 0.721, "quanta_with_the_chemical_potential_shifted_by_eV": {"-0.2": 10.2, "-0.1": 9.54, "+0.1": 12.1, "+0.2": 14.3}, "conductivity_over_the_bulk's_if_all_states_had_one_lifetime": 0.366}, "[001]": {"in_quanta_of_2e2_over_h_per_nm_of_width": 6.07, "per_area_of_the_cross_section_per_fOhm_m2": 0.685, "the_bulk's_per_fOhm_m2": 2.01, "over_the_bulk's": 0.341, "over_the_bare_film's": 0.503, "quanta_with_the_chemical_potential_shifted_by_eV": {"-0.2": 8.95, "-0.1": 6.97, "+0.1": 7.83, "+0.2": 11.1}, "conductivity_over_the_bulk's_if_all_states_had_one_lifetime": 0.146}}, "density_of_states_at_the_chemical_potential_per_eV_and_atom_of_the_conductor": 1.1, "the_bulk's_density_of_states": 0.967, "mean_of_the_two_faces'_work_functions_eV": 5.88, "adsorption_energy_eV_per_atom": -1.66}, "PBEsol+SOC": {"lengths_scaled_by": 0.9951, "ballistic_conductance_along": {"[1-10]": {"in_quanta_of_2e2_over_h_per_nm_of_width": 10.0, "per_area_of_the_cross_section_per_fOhm_m2": 1.15, "the_bulk's_per_fOhm_m2": 1.94, "over_the_bulk's": 0.59, "over_the_bare_film's": 0.86, "quanta_with_the_chemical_potential_shifted_by_eV": {"-0.2": 8.79, "-0.1": 8.8, "+0.1": 11.3, "+0.2": 11.7}, "conductivity_over_the_bulk's_if_all_states_had_one_lifetime": 0.311}, "[001]": {"in_quanta_of_2e2_over_h_per_nm_of_width": 6.62, "per_area_of_the_cross_section_per_fOhm_m2": 0.756, "the_bulk's_per_fOhm_m2": 1.95, "over_the_bulk's": 0.388, "over_the_bare_film's": 0.715, "quanta_with_the_chemical_potential_shifted_by_eV": {"-0.2": 7.43, "-0.1": 6.92, "+0.1": 7.85, "+0.2": 9.02}, "conductivity_over_the_bulk's_if_all_states_had_one_lifetime": 0.143}}, "density_of_states_at_the_chemical_potential_per_eV_and_atom_of_the_conductor": 1.27, "the_bulk's_density_of_states": 0.91}}, "agreement_on_the_conductance_per_area": {"[1-10]": {"range_across_methods_as_percent_of_their_mean": 5, "it_is": "below the bulk's in every method"}, "[001]": {"range_across_methods_as_percent_of_their_mean": 12, "it_is": "below the bulk's in every method"}}, "inside_the_film": {"about": "In r²SCAN. The shares of the conductance along [1-10] weigh each state by its projections on the atoms' spheres, which favour d orbitals.", "layers": 5, "spacings_of_the_top_layers_in_the_bulk_and_here_A": [[1.362, 1.361], [1.362, 1.276], [1.362, 1.559]], "the_cover": {"atoms_per_nm2": 9.5, "height_over_the_conductor's_highest_atom_A": 1.38, "bonds_within_1.25_times_its_shortest_A": {"Ir": [1.94, 1.94]}, "percent_of_the_conductance": 4.6}, "percent_of_the_conductance_by_layer_from_the_top": [["Ir", 17.6], ["Ir", 21.1], ["Ir", 13.7], ["Ir", 19.1], ["Ir", 23.9]]}, "structure_in_r²SCAN": {"repeat_A": [[2.724, 0.0, 0.0], [0.0, 3.8524, 0.0]], "currents'_directions": {"[1-10]": [1.0, 0.0, 0.0], "[001]": [0.0, 1.0, 0.0]}, "atoms_A": [["Ir", 0.005, 0.164, 7.518], ["Ir", 1.367, 2.09, 8.619], ["Ir", 0.005, 0.164, 10.178], ["Ir", 1.367, 2.09, 11.454], ["Ir", 0.005, 0.164, 12.815], ["O", 1.367, 0.164, 14.199]]}, "notes_on_the_results": {"doubts": ["Of the bare film. It has moments in r²SCAN, unlike the bulk in these runs. r²SCAN tends to overestimate a metal's moments, so they may be too large or spurious.", "Of the bare film. The methods differ by over half on the largest moment, which is part of their spread."]}, "run_times": ["r²SCAN relaxation of a bulk crystal, in VASP, 2 runs (1 atoms): 13 to 29 s each on 16 vCPUs (AMD EPYC).", "r²SCAN bands of a bulk crystal, in VASP (1 atoms): 200 s on 16 vCPUs (AMD EPYC).", "PBEsol relaxation of a bulk crystal, in VASP, 2 runs (1 atoms): 6 to 26 s each on 16 vCPUs (AMD EPYC).", "PBEsol bands of a bulk crystal, in VASP (1 atoms): 95 s on 16 vCPUs (AMD EPYC).", "RPBE relaxation of a bulk crystal, in VASP, 2 runs (1 atoms): 7 to 15 s each on 16 vCPUs (AMD EPYC).", "RPBE bands of a bulk crystal, in VASP (1 atoms): 379 s on 16 vCPUs (AMD EPYC).", "PBEsol bands with spin–orbit coupling of a bulk crystal, in VASP (1 atoms): 740 s on 16 vCPUs (AMD EPYC).", "PBEsol relaxation of a film, in VASP, 9 runs (5 to 6 atoms): 19 to 729 s each on 16 vCPUs (AMD EPYC, Intel Xeon).", "r²SCAN relaxation of a film, in VASP, 3 runs (5 to 6 atoms): 259 to 478 s each on 16 vCPUs (AMD EPYC).", "r²SCAN single point of a film, in VASP, 6 runs (5 to 6 atoms): 347 to 556 s each on 16 vCPUs (AMD EPYC).", "r²SCAN bands of a film, in VASP, 2 runs (5 to 6 atoms): 2,186 to 5,635 s each on 16 vCPUs (AMD EPYC).", "r²SCAN single point of a bulk crystal, in VASP (1 atoms): 80 s on 16 vCPUs (AMD EPYC).", "PBEsol bands of a film, in VASP, 2 runs (5 to 6 atoms): 967 to 2,188 s each on 16 vCPUs (Intel Xeon).", "PBEsol single point of a film, in VASP, 2 runs (5 atoms): 117 to 173 s each on 16 vCPUs (Intel Xeon).", "PBEsol single point of a bulk crystal, in VASP (1 atoms): 35 s on 16 vCPUs (Intel Xeon).", "RPBE bands of a film, in VASP, 2 runs (5 to 6 atoms): 1,159 to 2,094 s each on 16 vCPUs (AMD EPYC).", "RPBE single point of a film, in VASP, 2 runs (5 atoms): 152 to 166 s each on 16 vCPUs (AMD EPYC).", "RPBE single point of a bulk crystal, in VASP (1 atoms): 23 s on 16 vCPUs (Intel Xeon).", "PBEsol bands with spin–orbit coupling of a film, in VASP, 2 runs (5 to 6 atoms): 4,944 to 5,687 s each on 16 vCPUs (AMD EPYC).", "PBEsol relaxation of a film, in VASP, which ended unfinished (6 atoms): 1,101 s on 16 vCPUs (AMD EPYC).", "r²SCAN relaxation of a molecule, in VASP, 2 runs (2 atoms): 24 to 63 s each on 16 vCPUs (AMD EPYC).", "r²SCAN single point of a molecule, in VASP (2 atoms): 34 s on 16 vCPUs (AMD EPYC).", "PBEsol relaxation of a molecule, in VASP, 2 runs (2 atoms): 14 to 30 s each on 16 vCPUs (AMD EPYC).", "PBEsol single point of a molecule, in VASP (2 atoms): 14 s on 16 vCPUs (AMD EPYC).", "RPBE relaxation of a molecule, in VASP, 2 runs (2 atoms): 17 to 28 s each on 16 vCPUs (AMD EPYC).", "RPBE single point of a molecule, in VASP (2 atoms): 13 s on 16 vCPUs (AMD EPYC)."]}